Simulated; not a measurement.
{"material": "rutile TiO₂ with 4 F for O and 1 Ti vacancy in 8 formula units, in the lowest arrangement found, stress-free", "wanted": "its permittivity, soft modes and gap, as a capacitor's dielectric", "series": ["rutile TiO₂ with n times 4 F for O and 1 Ti vacancy, in the lowest arrangement found, stress-free: the share changes"], "method": "Plane-wave PAW DFT in VASP 6.6.1 (a patched build, r10), at 0 K and without spin, in a neutral periodic cell, Ti₇O₁₂F₄. It has a cutoff of 600 eV, mostly the GW potentials, a correction for Pulay stress, and 16 k-points, moved a quarter of a step off Γ. The learned potential PET-MAD relaxed all 298 distinct arrangements of the added and missing atoms. It then searched for distortions from 222 shaken starts, and PBEsol relaxed its lowest 6 minima and went on from the lowest. The arrangements had two searches, of which the second and longer favoured symmetric ones, and replaced the first only if PBEsol put it 3 meV per formula unit lower. Each functional relaxed the atoms and the lattice itself, and went on downhill wherever a vibration at Γ was unstable, alone or with a strain, whose stiffness was taken from the learned potential. So only distortions with this cell's period were tried. Force constants are by central differences: along all 66 directions in PBEsol, and along the soft and polar ones (11 in r²SCAN+rVV10 and 12 in the LDA) in the others, with PBEsol's between the rest. Optical permittivities and Born charges are by perturbation theory, which VASP doesn't have for meta-GGAs. So each permittivity that is labelled r²SCAN+rVV10 has that functional's structure and forces, but PBEsol's optical part and Born charges on that structure. For fields of 1 MV/cm, the atoms are relaxed at fixed strain under the field's forces on their zero-field Born charges, with the symmetry that the field leaves. Gaps are on a finer mesh through Γ. A hybrid's is for the r²SCAN+rVV10 structure, as PBEsol's gap there plus the hybrid's change from it on a coarse mesh. The dielectric-dependent hybrid is PBE0 with its share of exact exchange set to 1 over PBEsol's mean optical permittivity there.", "definitions": "Permittivities are relative and at fixed strain, for one domain with classical ions at 0 K, and have no part from moving walls, hopping defects or carriers. a, b and c are the conventional axes of the ideal rutile structure, as this cell deforms them. Where it shears them, values along a, b and c are along the three perpendicular directions that lie nearest to them. A mean is a third of the trace. A numerical range is for every force constant being 0.1 eV/Å² stiffer or softer, and a permittivity is given as over a value where a direction that carries a dipole is too flat to resolve. The permittivity between two fields is the change in electric displacement over the change in field, each applied to the relaxed cell. An axis's soft mode is the lowest transverse vibration that gives at least a tenth of the ions' permittivity along it, or else the one that gives most. Where several give about a tenth, a slight change in the forces can change which that is. A negative frequency is an imaginary one. A polar distortion is one that allows a polarisation which the ions on their ideal sites wouldn't, and may be only a dopant's off-centring. Shifts are from the nearest ideal sites, less the anions' mean shift. Their polarisation has no part from the electrons, and includes that of the atoms that move around a dopant or vacancy, which isn't ferroelectricity. Space groups hold within 0.012 Å, and coordinations are Hoppe's effective ones. A cell's framework is the bonds of the cations on Ti's sites, up to 1.3 times each one's mean length. The cell counts as its phase while it keeps most of the ideal framework's bonds, gains few others, and keeps roughly its shape, so it may be tilted, distorted, or rebuilt around a dopant.", "known_errors": ["Against measurements, where the first method is judged by marks that were set beforehand. In these checks alone, a cell with any polar distortion counts as having a 1/ε of 0, since none of the measured crystals is ferroelectric.", "1/ε of rutile, anatase, SnO₂ and GeO₂ at room temperature, in r²SCAN+rVV10, PBEsol and the LDA: 7 values are off by a mean 27%, 31% and 21%, or with signs −23%, −31% and −19% (mark 20%). That misses.", "1/ε of rutile, titanates and BaZrO₃ under 50 K, in r²SCAN+rVV10, PBEsol and the LDA: 6 values are off by a mean 32%, 49% and 31%, or with signs −27%, −49% and −2.7% (mark 20%). That misses.", "1/ε between undoped oxides or their axes, in r²SCAN+rVV10, PBEsol and the LDA: 20 changes are off by 23%, 24% and 26% of their mean size (mark 50%); the sign is right in 20, 20 and 20 of 20 (mark 80%). That passes. Scored again afterwards, with each polar cell's own permittivity: 20 changes are off by 24%, 26% and 26% of their mean size; the sign is right in 20, 19 and 20 of 20.", "1/ε with doping or alloying, in rutile, perovskites and MgO, where Al in rutile has only a sign, in r²SCAN+rVV10, PBEsol and the LDA: 7 changes are off by 132%, 122% and 136% of their mean size (mark 50%); the sign is right in 8, 5 and 7 of 10 (mark 80%). That misses. Scored again afterwards, with each polar cell's own permittivity: 7 changes are off by 62%, 72% and 63% of their mean size; the sign is right in 8, 6 and 7 of 10.", "SrTiO₃'s permittivity between ±1 MV/cm at room temperature, from a fit that is probably extrapolated, and which of two directions in rutile a field lowers more, in r²SCAN+rVV10, PBEsol and the LDA: 1 value is off by 39%, 54% and 17%, or with signs 39%, 54% and 17% (mark 30%); the sign is right in 1, 1 and 1 of 1 (mark 100%). That misses.", "Undoped oxides' soft modes at room temperature, in r²SCAN+rVV10, PBEsol and the LDA: 11 values are off by a mean 17%, 27% and 15%, or with signs −14%, −27% and −9% (mark 15%). That misses.", "Undoped oxides' lattice constants at room temperature, in r²SCAN+rVV10, PBEsol and the LDA: 12 values are off by a mean 0.2%, 0.3% and 1.2%, or with signs −0.2%, −0.3% and −1.2% (mark 0.5%). That passes.", "Undoped oxides' optical permittivity, which for the first method is PBEsol's on its structure, in r²SCAN+rVV10, PBEsol and the LDA: 7 values are off by a mean 15%, 16% and 15%, or with signs 15%, 16% and 15% (mark 10%). That misses.", "Undoped oxides' gaps, mostly optical ones, in HSE06, the dielectric-dependent hybrid, r²SCAN+rVV10, PBEsol and the LDA: 18 values are off by a mean 8%, 6%, 29%, 42% and 40%, or with signs −2.6%, 3.0%, −29%, −42% and −40% (mark 10%); 11 changes are off by 38%, 20%, 38%, 48% and 43% of their mean size (mark 50%); the sign is right in 10, 11, 10, 9 and 10 of 11 (mark 80%). That passes.", "Undoped rutile TiO₂ is much too soft here. Its permittivity in r²SCAN+rVV10 is about 270 along a and 440 along c, against a measured 90 and 167 at room temperature, and 115 and 251 at 4 K (Samara and Peercy). So it probably turns polar too readily with strain or dopants. In PBEsol even the stress-free crystal distorts, by its vibration at (½, ½, ¼), which the real one doesn't.", "A ferroelectric cell's permittivity is that of one frozen domain. So a dopant or strain that makes it more polar can lower it here, and yet raise it at room temperature, by bringing the Curie point nearer. No such permittivity has a check against measurements.", "A finer k-mesh moved a soft mode's force constant by up to 0.1 eV/Å² in rutile, anatase and SrTiO₃, which is about 3% of a permittivity of 100, and 30% of one of 1,000. Equivalent axes can differ by as much. Four cases were repeated whole on finer meshes, which moved their gaps by under 1%.", "In the first 63 repeats in Quantum ESPRESSO, with other potentials, PBEsol's 1/ε differed by a median 3%. Soft crystals differed more: KTaO₃'s permittivity was about 330 here and 2,500 there, and BaO's 109 and 75.", "A doped cell is one arrangement, and not an average over them. So the arrangement, and the cell's shape, can decide the sign of a change, and of a trend with the share.", "The learned potential slightly favours polar forms. Of the first 135 cells that were searched again from another seed, two ended lower, by 1 and 4 meV per formula unit. "], "static_permittivity_along_a_b_c": {"r²SCAN+rVV10": [84.2, 84.2, 57.2], "PBEsol": [99.2, 99.2, 69.4], "LDA": [71.9, 71.9, 49.9]}, "mean_static_permittivity": {"r²SCAN+rVV10": 75.2, "PBEsol": 89.3, "LDA": 64.6}, "principal_static_permittivities": {"r²SCAN+rVV10": [49.2, 59.7, 117], "PBEsol": [53.9, 73.5, 140], "LDA": [47.8, 57.4, 88.5]}, "optical_permittivity_along_a_b_c": {"PBEsol on the r²SCAN+rVV10 structure": [5.85, 5.85, 6.38], "PBEsol": [5.8, 5.8, 6.36], "LDA": [5.92, 5.92, 6.41]}, "along b (the most polarisable axis in PBEsol)": {"static_permittivity's_numerical_range": {"r²SCAN+rVV10": [79.3, 90.2], "PBEsol": [91.8, 109], "LDA": [69.0, 75.3]}, "permittivity_between_fields_of_±1_MV_per_cm": {"r²SCAN+rVV10": 79.7, "PBEsol": 91.0, "LDA": 70.7}, "polarisation_gained_in_each_field_uC_per_cm2": {"r²SCAN+rVV10": [6.97, 6.97], "PBEsol": [7.97, 7.97], "LDA": [6.17, 6.17]}, "energy_stored_in_each_field_J_per_cm3": {"r²SCAN+rVV10": [3.37, 3.37], "PBEsol": [3.78, 3.78], "LDA": [3.05, 3.05]}}, "soft_mode_along_a_b_c_per_cm": {"r²SCAN+rVV10": [71, 71, 71], "PBEsol": [63, 63, 63], "LDA": [84, 84, 84]}, "its_share_of_the_ions'_permittivity": {"r²SCAN+rVV10": [0.38, 0.38, 0.21], "PBEsol": [0.39, 0.39, 0.29], "LDA": [0.28, 0.28, 0.11]}, "the_cell's_lowest_and_highest_optical_vibration_per_cm": {"PBEsol": [63, 826]}, "gap_eV": {"r²SCAN+rVV10": 2.57, "PBEsol": 2.19, "LDA": 2.17, "HSE06": 3.82, "dielectric-dependent hybrid": 3.76}, "dielectric-dependent_hybrid's_share_of_exact_exchange": 0.166, "space_group": {"r²SCAN+rVV10": "C2/m", "PBEsol": "C2/m", "LDA": "C2/m"}, "a_b_c_A": {"r²SCAN+rVV10": [4.607, 4.607, 2.956], "PBEsol": [4.621, 4.621, 2.952], "LDA": [4.57, 4.57, 2.928]}, "angles_deg": {"r²SCAN+rVV10": [90.4, 90.4, 89.9], "PBEsol": [90.4, 90.4, 89.9], "LDA": [90.4, 90.4, 90.0]}, "volume_per_formula_unit_A3": {"r²SCAN+rVV10": 31.37, "PBEsol": 31.51, "LDA": 30.58}, "mean_polar_shift_of_Ti_along_a_b_c_A": {"r²SCAN+rVV10": [0.0, 0.0, 0.0], "PBEsol": [0.0, 0.0, 0.0], "LDA": [0.0, 0.0, 0.0]}, "what_explains_them_in_r²SCAN+rVV10": {"by_element": {"Ti": {"mean_bond_A": 1.929, "shortest_bond_A": 1.783, "coordination": 5.6, "largest_shift_A": 0.17, "mean_PBEsol_born_charge_along_a_b_c_e": [5.79, 5.79, 6.53]}, "O": {"largest_shift_A": 0.13, "mean_PBEsol_born_charge_along_a_b_c_e": [-2.9, -2.9, -3.16]}, "F": {"largest_shift_A": 0.21, "mean_PBEsol_born_charge_along_a_b_c_e": [-1.45, -1.45, -1.94]}}, "framework's_bonds": {"ideal": 42, "lost": 0, "new": 0}, "valence_edge": {"over_the_mean_potential_at_the_oxygen_cores_eV": 122.55, "elements'_shares": {"O": 0.92, "F": 0.05}}, "conduction_edge": {"over_the_mean_potential_at_the_oxygen_cores_eV": 125.12, "elements'_shares": {"Ti": 0.94, "O": 0.05}}}, "changes": {"from": "rutile TiO₂, stress-free", "1000 over the mean static permittivity": {"r²SCAN+rVV10": 10.2, "PBEsol": 9.1, "LDA": 11.4, "methods_agree_on_the_sign": "yes"}, "the permittivity between fields of ±1 MV/cm along the most polarisable axis": {"r²SCAN+rVV10": -224.3, "PBEsol": -324.0, "LDA": -201.3, "methods_agree_on_the_sign": "yes"}, "the gap, in eV": {"r²SCAN+rVV10": 0.36, "PBEsol": 0.32, "LDA": 0.33, "HSE06": 0.42, "dielectric-dependent hybrid": 0.76, "methods_agree_on_the_sign": "yes"}}, "r²SCAN+rVV10_structure": {"cell_A": [[4.61, 4.61, -0.034], [4.604, -4.604, 0.0], [-4.585, 0.019, -5.896]], "fractional_positions": {"Ti": "0.3575 0.8713 0.7426; 0.8925 0.3787 0.7574; 0.2715 0.2584 0.5168; 0.6250 0.1250 0.2500; 0.9785 0.9916 0.9832; 0.7721 0.7463 0.4925; 0.4779 0.5037 0.0075", "O": "0.3748 0.1754 0.7438; 0.3748 0.5685 0.7438; 0.0585 0.7607 0.5214; 0.1915 0.4893 0.9786; 0.8752 0.0746 0.7562; 0.8752 0.6815 0.7562; 0.5490 0.2468 0.4935; 0.9440 0.2499 0.4997; 0.6250 0.4314 0.2500; 0.3060 0.0001 0.0003; 0.7010 0.0032 0.0065; 0.6250 0.8186 0.2500", "F": "0.4775 0.7641 0.5282; 0.1250 0.3117 0.2500; 0.1250 0.9383 0.2500; 0.7725 0.4859 0.9718"}}, "run_times": ["a search with the learned potential PET-MAD, 3 runs (23 atoms): 130 to 200 s each on 16 vCPUs (AMD EPYC, Intel Xeon).", "a search with the learned potential PET-MAD, 3 runs (23 atoms): 268 to 326 s each on 32 vCPUs (AMD EPYC).", "PBEsol relaxation in VASP, 21 runs (23 atoms): 64 to 430 s each on 16 vCPUs (AMD EPYC, Intel Xeon).", "PBEsol forces on displaced atoms in VASP, 7 runs (23 atoms): 564 to 1,401 s each on 16 vCPUs (AMD EPYC, Intel Xeon).", "r²SCAN+rVV10 relaxation in VASP, 3 runs (23 atoms): 337 to 818 s each on 16 vCPUs (AMD EPYC, Intel Xeon).", "PBEsol permittivity and Born charges by perturbation theory in VASP, 3 runs (23 atoms): 542 to 1,561 s each on 16 vCPUs (AMD EPYC, Intel Xeon).", "r²SCAN+rVV10 forces on displaced atoms in VASP, 7 runs (23 atoms): 663 to 899 s each on 16 vCPUs (AMD EPYC, Intel Xeon).", "r²SCAN+rVV10 relaxation under constant forces in VASP, 2 runs (23 atoms): 658 to 1,226 s each on 16 vCPUs (AMD EPYC).", "r²SCAN+rVV10 levels on a fine mesh in VASP (23 atoms): 435 s on 16 vCPUs (AMD EPYC).", "PBEsol relaxation under constant forces in VASP (23 atoms): 289 s on 16 vCPUs (Intel Xeon).", "PBEsol levels on a fine mesh in VASP, 4 runs (23 atoms): 230 to 431 s each on 16 vCPUs (AMD EPYC).", "LDA relaxation in VASP, 3 runs (23 atoms): 91 to 1,132 s each on 16 vCPUs (AMD EPYC).", "LDA forces on displaced atoms in VASP, 4 runs (23 atoms): 121 to 1,041 s each on 16 vCPUs (AMD EPYC).", "LDA permittivity and Born charges by perturbation theory in VASP (23 atoms): 917 s on 16 vCPUs (AMD EPYC).", "LDA relaxation under constant forces in VASP (23 atoms): 279 s on 16 vCPUs (AMD EPYC).", "LDA levels on a fine mesh in VASP (23 atoms): 286 s on 16 vCPUs (AMD EPYC).", "HSE06 single point in VASP, 3 runs (23 atoms): 410 to 613 s each on 32 vCPUs (AMD EPYC, Intel Xeon).", "dielectric-dependent hybrid single point in VASP (23 atoms): 581 s on 32 vCPUs (AMD EPYC)."]}